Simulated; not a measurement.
{"formula": "Ba3Sb2S7", "space_group": "C2/c", "property": "infrared spectrum", "method": {"name": "r²SCAN+rVV10, from the harmonic vibrations at Γ and the Born charges, with the response to a field in r²SCAN", "program": "dft", "known_error": "In our tests of r²SCAN on 200 measured infrared and Raman lines of 41 crystals, half of the frequencies were within 1.6% and nine in ten within 7%, soft ones worst, but no intensity was compared with a measurement."}, "notes": ["By symmetry, the optical modes are 36Ag + 36Bg, seen in Raman spectra alone; and 35Au + 34Bu, seen in infrared spectra alone.", "Only a few kinds of bond are examined in naming a mode's motion, so it may also stretch others.", "The lines are at their harmonic, transverse frequencies. Stability away from Γ wasn't calculated. Intensities are areas, averaged over directions and for a mole of the formula as it's written. A relative one has the largest as 100, and is null where symmetry forbids the line. Brackets give the direction of the field that is absorbed. Only the main shares of the kinetic energy are given.", "The values leave out spin–orbit coupling.", "The remaining notes are on the crystal's structure and ground state.", "The gap in r²SCAN+rVV10 is typically 20 to 30% too narrow, by our tests."], "values": {"infrared_active_lines": 69, "strongest_line_cm-1": 289, "its_intensity_km_per_mol": 342, "total_intensity_km_per_mol": 3385, "highest_polar_longitudinal_frequency_cm-1": 492, "lines": [{"frequency_cm-1": 36, "symmetry": "Bu (⊥ b)", "relative_intensity": 0, "raman_active": false, "kinetic_energy": "Ba 50%, Sb 27%, S 23%"}, {"frequency_cm-1": 43, "symmetry": "Au (∥ b)", "relative_intensity": 0, "raman_active": false, "kinetic_energy": "Sb 41%, Ba 39%, S 20%"}, {"frequency_cm-1": 45, "symmetry": "Bg", "relative_intensity": null, "raman_active": true, "kinetic_energy": "Ba 43%, Sb 36%, S 21%"}, {"frequency_cm-1": 46, "symmetry": "Ag", "relative_intensity": null, "raman_active": true, "kinetic_energy": "Ba 52%, Sb 30%, S 18%"}, {"frequency_cm-1": 51, "symmetry": "Bg", "relative_intensity": null, "raman_active": true, "kinetic_energy": "Ba 39%, Sb 36%, S 25%"}, {"frequency_cm-1": 55, "symmetry": "Ag", "relative_intensity": null, "raman_active": true, "kinetic_energy": "Sb 54%, Ba 31%, S 15%"}, {"frequency_cm-1": 56, "symmetry": "Bu (⊥ b)", "relative_intensity": 0, "raman_active": false, "kinetic_energy": "Ba 54%, Sb 29%, S 17%"}, {"frequency_cm-1": 56, "symmetry": "Bg", "relative_intensity": null, "raman_active": true, "kinetic_energy": "Sb 52%, S 24%, Ba 24%"}, {"frequency_cm-1": 57, "symmetry": "Ag", "relative_intensity": null, "raman_active": true, "kinetic_energy": "Ba 57%, Sb 25%, S 18%"}, {"frequency_cm-1": 58, "symmetry": "Au (∥ b)", "relative_intensity": 1, "raman_active": false, "kinetic_energy": "Ba 65%, Sb 24%"}, {"frequency_cm-1": 59, "symmetry": "Bg", "relative_intensity": null, "raman_active": true, "kinetic_energy": "Ba 41%, Sb 39%, S 20%"}, {"frequency_cm-1": 60, "symmetry": "Bg", "relative_intensity": null, "raman_active": true, "kinetic_energy": "Sb 55%, Ba 25%, S 20%"}, {"frequency_cm-1": 60, "symmetry": "Au (∥ b)", "relative_intensity": 0, "raman_active": false, "kinetic_energy": "Ba 64%, Sb 24%"}, {"frequency_cm-1": 61, "symmetry": "Ag", "relative_intensity": null, "raman_active": true, "kinetic_energy": "Ba 57%, Sb 27%, S 16%"}, {"frequency_cm-1": 61, "symmetry": "Bu (⊥ b)", "relative_intensity": 3, "raman_active": false, "kinetic_energy": "Ba 47%, Sb 34%, S 19%"}, {"frequency_cm-1": 63, "symmetry": "Au (∥ b)", "relative_intensity": 0, "raman_active": false, "kinetic_energy": "Ba 43%, Sb 42%"}, {"frequency_cm-1": 65, "symmetry": "Bg", "relative_intensity": null, "raman_active": true, "kinetic_energy": "Sb 48%, Ba 32%, S 19%"}, {"frequency_cm-1": 67, "symmetry": "Bu (⊥ b)", "relative_intensity": 3, "raman_active": false, "kinetic_energy": "Ba 79%, S 16%"}, {"frequency_cm-1": 68, "symmetry": "Ag", "relative_intensity": null, "raman_active": true, "kinetic_energy": "Sb 54%, Ba 24%, S 22%"}, {"frequency_cm-1": 68, "symmetry": "Bu (⊥ b)", "relative_intensity": 0, "raman_active": false, "kinetic_energy": "Ba 60%, Sb 24%, S 16%"}, {"frequency_cm-1": 70, "symmetry": "Bg", "relative_intensity": null, "raman_active": true, "kinetic_energy": "Ba 76%"}, {"frequency_cm-1": 71, "symmetry": "Bg", "relative_intensity": null, "raman_active": true, "kinetic_energy": "Ba 74%, Sb 16%"}, {"frequency_cm-1": 71, "symmetry": "Bu (⊥ b)", "relative_intensity": 5, "raman_active": false, "kinetic_energy": "Sb 52%, Ba 30%, S 18%"}, {"frequency_cm-1": 71, "symmetry": "Ag", "relative_intensity": null, "raman_active": true, "kinetic_energy": "Ba 57%, Sb 24%, S 18%"}, {"frequency_cm-1": 73, "symmetry": "Au (∥ b)", "relative_intensity": 0, "raman_active": false, "kinetic_energy": "Ba 54%, Sb 36%"}, {"frequency_cm-1": 73, "symmetry": "Ag", "relative_intensity": null, "raman_active": true, "kinetic_energy": "Ba 54%, Sb 28%, S 18%"}, {"frequency_cm-1": 74, "symmetry": "Bu (⊥ b)", "relative_intensity": 0, "raman_active": false, "kinetic_energy": "Ba 75%"}, {"frequency_cm-1": 76, "symmetry": "Au (∥ b)", "relative_intensity": 0, "raman_active": false, "kinetic_energy": "Sb 44%, Ba 36%, S 20%"}, {"frequency_cm-1": 79, "symmetry": "Ag", "relative_intensity": null, "raman_active": true, "kinetic_energy": "Ba 83%"}, {"frequency_cm-1": 80, "symmetry": "Au (∥ b)", "relative_intensity": 0, "raman_active": false, "kinetic_energy": "Ba 51%, Sb 28%, S 21%"}, {"frequency_cm-1": 81, "symmetry": "Bg", "relative_intensity": null, "raman_active": true, "kinetic_energy": "Ba 59%, Sb 23%, S 18%"}, {"frequency_cm-1": 81, "symmetry": "Bu (⊥ b)", "relative_intensity": 2, "raman_active": false, "kinetic_energy": "Ba 48%, Sb 34%, S 17%"}, {"frequency_cm-1": 81, "symmetry": "Ag", "relative_intensity": null, "raman_active": true, "kinetic_energy": "Ba 55%, Sb 34%"}, {"frequency_cm-1": 82, "symmetry": "Bg", "relative_intensity": null, "raman_active": true, "kinetic_energy": "Ba 69%, Sb 16%, S 15%"}, {"frequency_cm-1": 83, "symmetry": "Au (∥ b)", "relative_intensity": 0, "raman_active": false, "kinetic_energy": "Ba 75%"}, {"frequency_cm-1": 86, "symmetry": "Au (∥ b)", "relative_intensity": 0, "raman_active": false, "kinetic_energy": "Sb 46%, Ba 36%, S 19%"}, {"frequency_cm-1": 87, "symmetry": "Ag", "relative_intensity": null, "raman_active": true, "kinetic_energy": "Ba 55%, Sb 33%"}, {"frequency_cm-1": 87, "symmetry": "Bu (⊥ b)", "relative_intensity": 15, "raman_active": false, "kinetic_energy": "Sb 46%, Ba 39%, S 15%"}, {"frequency_cm-1": 88, "symmetry": "Au (∥ b)", "relative_intensity": 2, "raman_active": false, "kinetic_energy": "Ba 46%, Sb 39%"}, {"frequency_cm-1": 90, "symmetry": "Bg", "relative_intensity": null, "raman_active": true, "kinetic_energy": "Ba 85%"}, {"frequency_cm-1": 91, "symmetry": "Ag", "relative_intensity": null, "raman_active": true, "kinetic_energy": "Ba 63%, Sb 26%"}, {"frequency_cm-1": 91, "symmetry": "Bu (⊥ b)", "relative_intensity": 4, "raman_active": false, "kinetic_energy": "Sb 47%, Ba 39%"}, {"frequency_cm-1": 92, "symmetry": "Ag", "relative_intensity": null, "raman_active": true, "kinetic_energy": "Sb 54%, Ba 28%, S 18%"}, {"frequency_cm-1": 94, "symmetry": "Au (∥ b)", "relative_intensity": 12, "raman_active": false, "kinetic_energy": "Sb 42%, Ba 42%, S 16%"}, {"frequency_cm-1": 95, "symmetry": "Bg", "relative_intensity": null, "raman_active": true, "kinetic_energy": "Sb 55%, S 27%, Ba 17%", "motion": "shifts SbS₃ groups"}, {"frequency_cm-1": 97, "symmetry": "Ag", "relative_intensity": null, "raman_active": true, "kinetic_energy": "Ba 39%, Sb 37%, S 25%"}, {"frequency_cm-1": 99, "symmetry": "Bu (⊥ b)", "relative_intensity": 2, "raman_active": false, "kinetic_energy": "Ba 48%, Sb 41%"}, {"frequency_cm-1": 103, "symmetry": "Bg", "relative_intensity": null, "raman_active": true, "kinetic_energy": "Ba 81%"}, {"frequency_cm-1": 104, "symmetry": "Bg", "relative_intensity": null, "raman_active": true, "kinetic_energy": "Ba 61%, S 22%, Sb 17%"}, {"frequency_cm-1": 106, "symmetry": "Au (∥ b)", "relative_intensity": 23, "raman_active": false, "kinetic_energy": "Ba 83%"}, {"frequency_cm-1": 107, "symmetry": "Bg", "relative_intensity": null, "raman_active": true, "kinetic_energy": "Ba 80%"}, {"frequency_cm-1": 109, "symmetry": "Ag", "relative_intensity": null, "raman_active": true, "kinetic_energy": "Ba 73%, S 18%"}, {"frequency_cm-1": 110, "symmetry": "Bu (⊥ b)", "relative_intensity": 0, "raman_active": false, "kinetic_energy": "Ba 60%, S 24%, Sb 16%"}, {"frequency_cm-1": 111, "symmetry": "Au (∥ b)", "relative_intensity": 36, "raman_active": false, "kinetic_energy": "Ba 63%, S 27%"}, {"frequency_cm-1": 114, "symmetry": "Ag", "relative_intensity": null, "raman_active": true, "kinetic_energy": "Ba 84%"}, {"frequency_cm-1": 115, "symmetry": "Au (∥ b)", "relative_intensity": 0, "raman_active": false, "kinetic_energy": "Ba 55%, S 23%, Sb 22%"}, {"frequency_cm-1": 116, "symmetry": "Bu (⊥ b)", "relative_intensity": 12, "raman_active": false, "kinetic_energy": "Ba 68%, S 28%"}, {"frequency_cm-1": 122, "symmetry": "Bu (⊥ b)", "relative_intensity": 5, "raman_active": false, "kinetic_energy": "S 79%"}, {"frequency_cm-1": 124, "symmetry": "Au (∥ b)", "relative_intensity": 4, "raman_active": false, "kinetic_energy": "S 69%, Ba 25%"}, {"frequency_cm-1": 125, "symmetry": "Ag", "relative_intensity": null, "raman_active": true, "kinetic_energy": "S 74%, Ba 20%", "motion": "turns SbS₄ groups"}, {"frequency_cm-1": 125, "symmetry": "Bg", "relative_intensity": null, "raman_active": true, "kinetic_energy": "S 77%", "motion": "turns SbS₄ groups"}, {"frequency_cm-1": 125, "symmetry": "Bu (⊥ b)", "relative_intensity": 4, "raman_active": false, "kinetic_energy": "S 77%, Ba 19%"}, {"frequency_cm-1": 133, "symmetry": "Au (∥ b)", "relative_intensity": 24, "raman_active": false, "kinetic_energy": "S 74%, Ba 18%"}, {"frequency_cm-1": 134, "symmetry": "Bg", "relative_intensity": null, "raman_active": true, "kinetic_energy": "S 77%"}, {"frequency_cm-1": 134, "symmetry": "Ag", "relative_intensity": null, "raman_active": true, "kinetic_energy": "S 77%"}, {"frequency_cm-1": 134, "symmetry": "Bu (⊥ b)", "relative_intensity": 13, "raman_active": false, "kinetic_energy": "S 78%"}, {"frequency_cm-1": 138, "symmetry": "Bg", "relative_intensity": null, "raman_active": true, "kinetic_energy": "S 83%"}, {"frequency_cm-1": 140, "symmetry": "Au (∥ b)", "relative_intensity": 13, "raman_active": false, "kinetic_energy": "S 89%"}, {"frequency_cm-1": 143, "symmetry": "Ag", "relative_intensity": null, "raman_active": true, "kinetic_energy": "S 94%", "motion": "turns SbS₃ groups"}, {"frequency_cm-1": 144, "symmetry": "Ag", "relative_intensity": null, "raman_active": true, "kinetic_energy": "S 91%"}, {"frequency_cm-1": 147, "symmetry": "Bu (⊥ b)", "relative_intensity": 3, "raman_active": false, "kinetic_energy": "S 88%"}, {"frequency_cm-1": 149, "symmetry": "Ag", "relative_intensity": null, "raman_active": true, "kinetic_energy": "S 91%"}, {"frequency_cm-1": 152, "symmetry": "Bg", "relative_intensity": null, "raman_active": true, "kinetic_energy": "S 85%"}, {"frequency_cm-1": 154, "symmetry": "Bg", "relative_intensity": null, "raman_active": true, "kinetic_energy": "S 93%"}, {"frequency_cm-1": 155, "symmetry": "Au (∥ b)", "relative_intensity": 2, "raman_active": false, "kinetic_energy": "S 89%"}, {"frequency_cm-1": 155, "symmetry": "Bu (⊥ b)", "relative_intensity": 4, "raman_active": false, "kinetic_energy": "S 88%", "motion": "turns SbS₃ groups"}, {"frequency_cm-1": 156, "symmetry": "Ag", "relative_intensity": null, "raman_active": true, "kinetic_energy": "S 93%", "motion": "bends SbS₄ groups"}, {"frequency_cm-1": 156, "symmetry": "Bu (⊥ b)", "relative_intensity": 66, "raman_active": false, "kinetic_energy": "S 91%", "motion": "turns SbS₄ groups"}, {"frequency_cm-1": 159, "symmetry": "Ag", "relative_intensity": null, "raman_active": true, "kinetic_energy": "S 93%", "motion": "turns SbS₄ groups"}, {"frequency_cm-1": 159, "symmetry": "Au (∥ b)", "relative_intensity": 0, "raman_active": false, "kinetic_energy": "S 93%", "motion": "turns SbS₄ groups"}, {"frequency_cm-1": 164, "symmetry": "Bu (⊥ b)", "relative_intensity": 68, "raman_active": false, "kinetic_energy": "S 86%"}, {"frequency_cm-1": 166, "symmetry": "Au (∥ b)", "relative_intensity": 0, "raman_active": false, "kinetic_energy": "S 96%", "motion": "turns SbS₃ groups"}, {"frequency_cm-1": 166, "symmetry": "Bg", "relative_intensity": null, "raman_active": true, "kinetic_energy": "S 87%"}, {"frequency_cm-1": 169, "symmetry": "Bg", "relative_intensity": null, "raman_active": true, "kinetic_energy": "S 92%", "motion": "turns SbS₃ groups"}, {"frequency_cm-1": 171, "symmetry": "Bu (⊥ b)", "relative_intensity": 21, "raman_active": false, "kinetic_energy": "S 87%"}, {"frequency_cm-1": 171, "symmetry": "Bg", "relative_intensity": null, "raman_active": true, "kinetic_energy": "S 90%"}, {"frequency_cm-1": 177, "symmetry": "Au (∥ b)", "relative_intensity": 7, "raman_active": false, "kinetic_energy": "S 91%", "motion": "bends SbS₄ groups"}, {"frequency_cm-1": 179, "symmetry": "Ag", "relative_intensity": null, "raman_active": true, "kinetic_energy": "S 90%", "motion": "bends SbS₄ groups"}, {"frequency_cm-1": 181, "symmetry": "Bu (⊥ b)", "relative_intensity": 27, "raman_active": false, "kinetic_energy": "S 87%", "motion": "bends SbS₄ groups"}, {"frequency_cm-1": 183, "symmetry": "Au (∥ b)", "relative_intensity": 0, "raman_active": false, "kinetic_energy": "S 90%", "motion": "turns SbS₃ groups"}, {"frequency_cm-1": 184, "symmetry": "Ag", "relative_intensity": null, "raman_active": true, "kinetic_energy": "S 87%", "motion": "bends SbS₄ groups"}, {"frequency_cm-1": 185, "symmetry": "Bg", "relative_intensity": null, "raman_active": true, "kinetic_energy": "S 92%", "motion": "bends SbS₄ groups"}, {"frequency_cm-1": 186, "symmetry": "Bu (⊥ b)", "relative_intensity": 74, "raman_active": false, "kinetic_energy": "S 80%", "motion": "bends SbS₄ groups"}, {"frequency_cm-1": 187, "symmetry": "Au (∥ b)", "relative_intensity": 21, "raman_active": false, "kinetic_energy": "S 93%"}, {"frequency_cm-1": 188, "symmetry": "Bg", "relative_intensity": null, "raman_active": true, "kinetic_energy": "S 82%", "motion": "bends SbS₄ groups"}, {"frequency_cm-1": 193, "symmetry": "Ag", "relative_intensity": null, "raman_active": true, "kinetic_energy": "S 89%", "motion": "bends SbS₄ groups"}, {"frequency_cm-1": 199, "symmetry": "Au (∥ b)", "relative_intensity": 4, "raman_active": false, "kinetic_energy": "S 89%", "motion": "bends SbS₄ groups"}, {"frequency_cm-1": 202, "symmetry": "Au (∥ b)", "relative_intensity": 30, "raman_active": false, "kinetic_energy": "S 89%", "motion": "bends SbS₃ groups"}, {"frequency_cm-1": 206, "symmetry": "Bu (⊥ b)", "relative_intensity": 11, "raman_active": false, "kinetic_energy": "S 92%", "motion": "bends SbS₃ groups"}, {"frequency_cm-1": 207, "symmetry": "Ag", "relative_intensity": null, "raman_active": true, "kinetic_energy": "S 94%", "motion": "bends SbS₃ groups"}, {"frequency_cm-1": 209, "symmetry": "Bu (⊥ b)", "relative_intensity": 21, "raman_active": false, "kinetic_energy": "S 92%", "motion": "bends SbS₄ groups"}, {"frequency_cm-1": 210, "symmetry": "Bg", "relative_intensity": null, "raman_active": true, "kinetic_energy": "S 94%", "motion": "bends SbS₃ groups"}, {"frequency_cm-1": 210, "symmetry": "Au (∥ b)", "relative_intensity": 8, "raman_active": false, "kinetic_energy": "S 92%", "motion": "bends SbS₄ groups"}, {"frequency_cm-1": 213, "symmetry": "Bu (⊥ b)", "relative_intensity": 28, "raman_active": false, "kinetic_energy": "S 91%", "motion": "bends SbS₃ groups"}, {"frequency_cm-1": 216, "symmetry": "Au (∥ b)", "relative_intensity": 19, "raman_active": false, "kinetic_energy": "S 92%", "motion": "bends SbS₃ groups"}, {"frequency_cm-1": 217, "symmetry": "Ag", "relative_intensity": null, "raman_active": true, "kinetic_energy": "S 93%", "motion": "bends SbS₄ groups"}, {"frequency_cm-1": 217, "symmetry": "Bg", "relative_intensity": null, "raman_active": true, "kinetic_energy": "S 94%", "motion": "bends SbS₃ groups"}, {"frequency_cm-1": 220, "symmetry": "Ag", "relative_intensity": null, "raman_active": true, "kinetic_energy": "S 95%", "motion": "bends SbS₃ groups"}, {"frequency_cm-1": 221, "symmetry": "Bg", "relative_intensity": null, "raman_active": true, "kinetic_energy": "S 94%"}, {"frequency_cm-1": 223, "symmetry": "Bu (⊥ b)", "relative_intensity": 34, "raman_active": false, "kinetic_energy": "S 89%", "motion": "bends SbS₃ groups"}, {"frequency_cm-1": 225, "symmetry": "Au (∥ b)", "relative_intensity": 19, "raman_active": false, "kinetic_energy": "S 94%", "motion": "bends SbS₃ groups"}, {"frequency_cm-1": 226, "symmetry": "Bg", "relative_intensity": null, "raman_active": true, "kinetic_energy": "S 89%", "motion": "bends SbS₃ groups"}, {"frequency_cm-1": 230, "symmetry": "Ag", "relative_intensity": null, "raman_active": true, "kinetic_energy": "S 90%", "motion": "bends SbS₃ groups"}, {"frequency_cm-1": 253, "symmetry": "Bg", "relative_intensity": null, "raman_active": true, "kinetic_energy": "S 89%", "motion": "stretches Sb–S"}, {"frequency_cm-1": 253, "symmetry": "Bu (⊥ b)", "relative_intensity": 24, "raman_active": false, "kinetic_energy": "S 89%", "motion": "stretches Sb–S"}, {"frequency_cm-1": 257, "symmetry": "Ag", "relative_intensity": null, "raman_active": true, "kinetic_energy": "S 86%", "motion": "stretches Sb–S"}, {"frequency_cm-1": 257, "symmetry": "Au (∥ b)", "relative_intensity": 6, "raman_active": false, "kinetic_energy": "S 86%", "motion": "stretches Sb–S"}, {"frequency_cm-1": 285, "symmetry": "Bg", "relative_intensity": null, "raman_active": true, "kinetic_energy": "S 90%", "motion": "stretches Sb–S"}, {"frequency_cm-1": 289, "symmetry": "Bu (⊥ b)", "relative_intensity": 100, "raman_active": false, "kinetic_energy": "S 89%", "motion": "stretches Sb–S antisymmetrically"}, {"frequency_cm-1": 290, "symmetry": "Ag", "relative_intensity": null, "raman_active": true, "kinetic_energy": "S 91%", "motion": "stretches Sb–S antisymmetrically"}, {"frequency_cm-1": 292, "symmetry": "Au (∥ b)", "relative_intensity": 35, "raman_active": false, "kinetic_energy": "S 87%", "motion": "stretches Sb–S antisymmetrically"}, {"frequency_cm-1": 292, "symmetry": "Bu (⊥ b)", "relative_intensity": 0, "raman_active": false, "kinetic_energy": "S 87%", "motion": "stretches Sb–S"}, {"frequency_cm-1": 297, "symmetry": "Bg", "relative_intensity": null, "raman_active": true, "kinetic_energy": "S 84%, Sb 16%", "motion": "stretches Sb–S antisymmetrically"}, {"frequency_cm-1": 298, "symmetry": "Au (∥ b)", "relative_intensity": 59, "raman_active": false, "kinetic_energy": "S 87%", "motion": "stretches Sb–S"}, {"frequency_cm-1": 306, "symmetry": "Ag", "relative_intensity": null, "raman_active": true, "kinetic_energy": "S 82%, Sb 17%", "motion": "stretches Sb–S antisymmetrically"}, {"frequency_cm-1": 310, "symmetry": "Ag", "relative_intensity": null, "raman_active": true, "kinetic_energy": "S 79%, Sb 21%", "motion": "stretches Sb–S antisymmetrically"}, {"frequency_cm-1": 317, "symmetry": "Bg", "relative_intensity": null, "raman_active": true, "kinetic_energy": "S 78%, Sb 21%", "motion": "stretches Sb–S antisymmetrically"}, {"frequency_cm-1": 323, "symmetry": "Bu (⊥ b)", "relative_intensity": 51, "raman_active": false, "kinetic_energy": "S 80%, Sb 19%", "motion": "stretches Sb–S antisymmetrically"}, {"frequency_cm-1": 331, "symmetry": "Au (∥ b)", "relative_intensity": 0, "raman_active": false, "kinetic_energy": "S 80%, Sb 20%", "motion": "stretches Sb–S antisymmetrically"}, {"frequency_cm-1": 342, "symmetry": "Ag", "relative_intensity": null, "raman_active": true, "kinetic_energy": "S 85%, Sb 15%", "motion": "stretches Sb–S"}, {"frequency_cm-1": 345, "symmetry": "Bg", "relative_intensity": null, "raman_active": true, "kinetic_energy": "S 85%, Sb 15%", "motion": "stretches Sb–S"}, {"frequency_cm-1": 346, "symmetry": "Bu (⊥ b)", "relative_intensity": 0, "raman_active": false, "kinetic_energy": "S 85%", "motion": "stretches Sb–S symmetrically"}, {"frequency_cm-1": 346, "symmetry": "Au (∥ b)", "relative_intensity": 15, "raman_active": false, "kinetic_energy": "S 85%, Sb 15%", "motion": "stretches Sb–S symmetrically"}, {"frequency_cm-1": 348, "symmetry": "Au (∥ b)", "relative_intensity": 2, "raman_active": false, "kinetic_energy": "S 83%, Sb 17%", "motion": "stretches Sb–S"}, {"frequency_cm-1": 353, "symmetry": "Bu (⊥ b)", "relative_intensity": 40, "raman_active": false, "kinetic_energy": "S 82%, Sb 18%", "motion": "stretches Sb–S"}, {"frequency_cm-1": 354, "symmetry": "Ag", "relative_intensity": null, "raman_active": true, "kinetic_energy": "S 84%, Sb 15%", "motion": "stretches Sb–S"}, {"frequency_cm-1": 359, "symmetry": "Bg", "relative_intensity": null, "raman_active": true, "kinetic_energy": "S 83%, Sb 17%", "motion": "stretches Sb–S"}, {"frequency_cm-1": 486, "symmetry": "Ag", "relative_intensity": null, "raman_active": true, "kinetic_energy": "S 100%", "motion": "stretches S–S"}, {"frequency_cm-1": 486, "symmetry": "Au (∥ b)", "relative_intensity": 0, "raman_active": false, "kinetic_energy": "S 100%", "motion": "stretches S–S"}, {"frequency_cm-1": 492, "symmetry": "Bu (⊥ b)", "relative_intensity": 3, "raman_active": false, "kinetic_energy": "S 100%", "motion": "stretches S–S"}, {"frequency_cm-1": 492, "symmetry": "Bg", "relative_intensity": null, "raman_active": true, "kinetic_energy": "S 100%", "motion": "stretches S–S"}]}, "structure": {"cell": {"a": 18.337, "b": 12.249, "c": 13.159, "beta": 110.14}, "sites": [["Ba", "8f", 0.0982, 0.0038, 0.1727], ["Ba", "8f", 0.1061, 0.4988, 0.1766], ["Ba", "8f", 0.131, 0.2551, 0.4428], ["Sb", "8f", 0.0836, 0.2769, 0.9079], ["Sb", "8f", 0.2304, 0.0283, 0.9897], ["S", "8f", 0.0523, 0.251, 0.6278], ["S", "8f", 0.0542, 0.2539, 0.1804], ["S", "8f", 0.0791, 0.4796, 0.9122], ["S", "8f", 0.0856, 0.0083, 0.9153], ["S", "8f", 0.1418, 0.2517, 0.1137], ["S", "8f", 0.2458, 0.1013, 0.6349], ["S", "8f", 0.2476, 0.1033, 0.362]], "relaxed_in": "r²SCAN+rVV10", "starting_structure": "a calculated one from the Materials Project"}, "ground_state": {"method": "r²SCAN+rVV10", "program": "dft", "energy_above_hull_meV_per_atom": 0, "magnetic_order": "none"}, "notes_on_the_results": {"notes": ["The Born charges, as means over directions and each element's atoms, are 2.69 for Ba, 2.50 for Sb and −1.87 for S. A line's dipole needn't follow from the mean Born charges, since their principal values run from 2.16 to 3.20 for Ba, from 1.30 to 3.85 for Sb and from −3.48 to −0.23 for S."]}, "run_times": {"this_property": ["r²SCAN+rVV10 finite-difference Γ-point phonons with their ground state (48 atoms, 16 k-points): 34 min on 16 vCPUs (Intel Xeon).", "r²SCAN DFPT permittivity and Born charges with their ground state (48 atoms, 16 k-points, further k-points of its own for the field's response): 1.9 min on 16 vCPUs (AMD EPYC).", "Together these used 9.5 vCPU-hours."]}}